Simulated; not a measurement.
{"formula": "Cs2Ge3Br8", "space_group": "C2/m", "property": "spin–orbit splittings at the band edges", "method": {"name": "r²SCAN with spin–orbit coupling", "program": "dft", "known_error": "In our tests on 11 semiconductors with no atom heavier than tellurium, r²SCAN's split-off energies were typically 5% under the measured ones (in Carrier and Wei, arXiv:cond-mat/0403409), while its gaps are usually too narrow, and its spin splittings have had only one test against measurement (Sakano et al., arXiv:1205.3005)."}, "notes": ["The bands, and so the gap, were made self-consistent with spin–orbit coupling, with no atom moved.", "The crystal has an inversion, which with time reversal keeps every level twofold, so no band's spins are split.", "Coordinates of k are in the reciprocal axes of the conventional cell.", "The remaining notes are on the crystal's structure and ground state.", "The gap of a halide in r²SCAN+rVV10 is typically 25 to 35% too narrow, by our tests."], "values": {"r²SCAN_gap_without_the_coupling_eV": 2.92, "r²SCAN_gap_with_the_coupling_eV": 2.89, "valence_top_at": "near k = (0.94, 0.39, 0)", "conduction_bottom_at": "zone-boundary point k = (1, 0, 0)", "valence_spin_splitting_meV": 0, "valence_spin_splitting_coefficient_α_eV_Å": 0, "conduction_spin_splitting_meV": 0, "conduction_spin_splitting_coefficient_α_eV_Å": 0}, "structure": {"cell": {"a": 17.075, "b": 8.019, "c": 7.289, "beta": 105.99}, "sites": [["Cs", "4i", 0.257, 0, 0.8169], ["Ge", "2a", 0, 0, 0], ["Ge", "4h", 0, 0.2554, 0.5], ["Br", "4i", 0.106, 0, 0.3738], ["Br", "4i", 0.4018, 0, 0.5562], ["Br", "8j", 0.0917, 0.2462, 0.8819]], "relaxed_in": "r²SCAN+rVV10", "starting_structure": "a calculated one from the Alexandria database"}, "ground_state": {"method": "r²SCAN+rVV10", "program": "dft", "energy_above_hull_meV_per_atom": 81, "magnetic_order": "none"}, "notes_on_the_results": {"notes": ["Without the coupling, neither edge is a threefold level that lies clear of the other bands, so no split-off energy is given."]}, "run_times": {"this_property": ["r²SCAN single point, 2 runs (13 atoms): 11 s (24 k-points) and 18 s (80 k-points) on 4 vCPUs (Intel Xeon).", "r²SCAN single point with band energies, 2 runs (13 atoms, 24 k-points): 4 s (bands at 36 k-points) and 5 s (bands at 64 k-points) on 16 vCPUs (AMD EPYC).", "r²SCAN+SOC single point with band energies (13 atoms, 24 k-points, with a search for the band edges over many further k-points): 25 s on 16 vCPUs (Intel Xeon).", "Together these used 11 vCPU-minutes."]}}